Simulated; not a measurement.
{"formula": "IrP4", "space_group": "P2_1/c", "property": "Bader charges", "method": {"name": "r²SCAN, with Bader's analysis of the density", "program": "our DFT code", "known_error": "In our tests on over 100 crystals, our DFT code's and VASP's mean charges of an element differed by 0.01 e in the median, and by about 0.3 e at most, in perchlorates, where our DFT code's match a calculation with all the electrons."}, "notes": ["A Bader charge is not an oxidation state: in a salt it's usually smaller, and in an alloy it also counts how the atoms share the space.", "Our own script averages the atoms' charges, and gives any maximum of the density on a bond between two like atoms of a non-metal or metalloid to those atoms.", "Electrons between the atoms, as in an electride, count as an atom's unless the density has a maximum there.", "The values leave out spin–orbit coupling."], "values": {"mean_charges_e": {"Ir": -0.1, "P": 0.03}, "mean_basin_volumes_Å3": {"Ir": 17.5, "P": 15.2}}, "structure": {"cell": {"a": 4.864, "b": 4.815, "c": 6.808, "beta": 101.37}, "sites": [["Ir", "2a", 0, 0, 0], ["P", "4e", 0.2269, 0.183, 0.7494], ["P", "4e", 0.373, 0.6567, 0.0771]], "relaxed_in": "r²SCAN", "starting_structure": "a calculated one from the Alexandria database"}, "ground_state": {"method": "r²SCAN", "program": "our DFT code", "energy_above_hull_meV_per_atom": 103, "magnetic_order": "none"}, "run_times": {"this_property": ["Our DFT code, r²SCAN single point with Bader charges (10 atoms, 560 k-points): 11 s on 16 vCPUs (AMD EPYC)."]}}